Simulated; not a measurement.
{"formula": "SiO2", "space_group": "I4/mmm", "property": "band gap", "method": {"name": "HSE06, without phonons or spin–orbit coupling, but for the values that name the coupling", "program": "dft"}, "caution": "The crystal's structure or ground state is in some doubt; see the notes after the results.", "values": {"band_gap_eV": 7.26, "gap_type": "direct", "valence_top_at": "Γ", "conduction_bottom_at": "Γ", "least_direct_gap_eV": 7.26, "band_gap_with_spin_orbit_eV": 7.26}, "measured": ["Measured on SiO2 (phase not stated): band gap 9.0 eV (300 K).", "Measured on SiO2 (amorphous, fused silica): band gap 9.0 eV (298 K).", "Measured on SiO2 (P42/mnm): optical gap 8.75 eV (single crystal, 290 K, optical absorption threshold)."], "structure": {"cell": {"a": 13.04, "c": 5.248}, "sites": [["Si", "16l", 0.1187, 0.2897, 0], ["O", "8h", 0.1865, 0.1865, 0], ["O", "8i", 0.2571, 0, 0], ["O", "16k", 0.143, 0.643, 0.25]], "relaxed_in": "r²SCAN", "starting_structure": "a calculated one from the Alexandria database"}, "ground_state": {"method": "r²SCAN", "program": "dft", "energy_above_hull_meV_per_atom": 18, "band_gap_eV": 6.26, "magnetic_order": "none"}, "notes_on_the_results": {"notes": ["Spin–orbit coupling doesn't change the gap in r²SCAN on this structure, and so is taken not to change HSE06's.", "The remaining notes are on the crystal's structure and ground state.", "The crystal lies 18 meV per atom above another structure of this formula, a measured one (COD 9005017) in space group P3_221."], "on_the_method": {"known_error": "In our tests on 19 crystals other than halides to which it gave over 6 eV, HSE06 missed the measured gap, mostly an edge of absorption, by 0.65 eV on average, and was usually too narrow."}}, "run_times": {"this_property": ["HSE06 single point with band energies (24 atoms, 24 k-points, bands at 1 k-point): 18 s on 16 vCPUs (Intel Xeon).", "r²SCAN+SOC single point with band energies (24 atoms, 24 k-points, with a search for the band edges over many further k-points): 17 s on 16 vCPUs (Intel Xeon).", "Together these used 9.3 vCPU-minutes.", "Of these, the runs added for a study of the band edges with spin–orbit coupling (methods run: r²SCAN+SOC) used 4.5 vCPU-minutes.", "A calculation may also rest on runs that weren't added for it."]}}